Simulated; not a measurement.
{"formula": "Lu3Ni2Ge3", "space_group": "Cmcm", "property": "relaxed structure and formation energy", "method": {"name": "r²SCAN", "program": "dft", "known_error": "On alloys and other crystals with few anions or none in our tests, it missed measured formation enthalpies by 0.05 eV per atom and volumes by 1.5% on average. Its competing phases and elements may have used any of our builds. Put on one zero, their energies agreed within 0.13 meV per atom in nine of ten, but about one magnetic run in fifty ended in another state."}, "notes": ["A learned potential took the relaxation's first steps, and DFT finished it. No distortion of lower symmetry was looked for, except any that an order of spins or orbitals brings, so the crystal may be unstable against one.", "The hull is built from a list of measured and predicted phases of these elements, in the same method. Most of those were relaxed by a learned potential and then loosely by DFT, which in a few left the potential's cell as it was.", "In our tests the cohesive energies of 22 transition metals missed by 0.4 eV per atom on average, and a compound carries its elements' errors in proportion.", "The states at the Fermi level are averaged over about 0.1 eV.", "A label such as Lu1 counts that element's sites, in the structure's order.", "The formation energy is relative to hcp Lu (ferromagnetic in r²SCAN, unlike the real metal; the moments lower that metal by about 25 meV per Lu atom), ferromagnetic fcc Ni and diamond Ge.", "Our list of phases has no other structure of this formula, so none was compared."], "values": {"formation_energy_eV_per_atom": -0.85, "energy_above_hull_meV_per_atom": 0, "cohesive_energy_eV_per_atom": 5.09, "band_gap_eV": 0.0, "states_at_fermi_level_per_eV_per_atom": 0.29, "unenhanced_sommerfeld_coefficient_mJ_per_K2_per_mol_of_atoms": 0.68, "density_g_per_cm3": 10.05, "volume_Å3_per_atom": 17.77, "magnetic_order": "none", "dimensions_of_bonding": 3, "is_polar": false, "nearest_neighbours_Å": {"Ni–Ge": 2.37, "Lu–Ge": 2.9, "Lu–Ni": 2.9}, "neighbours": {"Lu1": "5 Ge (2 at 2.90, 2 at 2.91 and 1 at 2.98 Å), 4 Ni at 2.99 Å and 6 Lu (2 at 3.39 and 4 at 3.61 Å)", "Lu2": "4 Ni (1 at 2.90, 2 at 2.96 and 1 at 3.10 Å), 7 Ge at 2.91 to 3.10 Å and 4 Lu (1 at 3.39, 1 at 3.47 and 2 at 3.61 Å)", "Ni": "4 Ge (2 at 2.37, 1 at 2.48 and 1 at 2.60 Å) and 6 Lu at 2.90 to 3.10 Å", "Ge1": "2 Ni at 2.48 Å (112° apart) and 7 Lu (2 at 2.90, 4 at 2.92 and 1 at 2.98 Å)", "Ge2": "3 Ni (2 at 2.37 and 1 at 2.60 Å), 1 Ge at 2.67 Å and 6 Lu (3 at 2.91, 1 at 3.07 and 2 at 3.10 Å)"}, "shortest_distances_of_other_pairs_Å": {"Ni–Ni": 3.58}, "lowest_mixture_of_other_formulas": [{"formula": "LuNiGe", "space_group": "Pnma", "share_of_atoms": 0.75, "formation_energy_eV_per_atom": -0.83, "structure_is_from": "the Materials Project"}, {"formula": "LuGe", "space_group": "Cmcm", "share_of_atoms": 0.25, "formation_energy_eV_per_atom": -0.876, "structure_is_by_analogy": true}], "energy_above_that_mixture_meV_per_atom": -9}, "structure": {"cell": {"a": 4.121, "b": 10.039, "c": 13.744}, "sites": [["Lu", "4c", 0, 0.1355, 0.25], ["Lu", "8f", 0, 0.4126, 0.1091], ["Ni", "8f", 0, 0.2984, 0.6003], ["Ge", "4c", 0, 0.8388, 0.25], ["Ge", "8f", 0, 0.1223, 0.0385]], "relaxed_in": "r²SCAN", "before_relaxation": {"source": "a calculated one from the Materials Project", "space_group": "Cmcm", "cell": {"a": 4.116, "b": 10.011, "c": 13.746}, "sites": [["Lu", "4c", 0, 0.1357, 0.25], ["Lu", "8f", 0, 0.4118, 0.1086], ["Ni", "8f", 0, 0.2993, 0.6009], ["Ge", "4c", 0, 0.839, 0.25], ["Ge", "8f", 0, 0.1219, 0.0384]]}}, "notes_on_the_results": {"notes": ["The relaxed crystal is itself among the listed phases, one from the Materials Project, and the Materials Project or the COD lists a sample in its space group.", "No lower state came from starting with parallel spins.", "Its electrons could fill whole bands, but these overlap the next by at least 1.57 eV."]}, "run_times": {"relaxation_and_ground_state": ["r²SCAN single point, 2 runs (16 atoms): 24 s (120 k-points, light settings) and 48 s (40 k-points, spin-polarised) on 4 vCPUs (AMD EPYC).", "r²SCAN single point, 3 runs (16 atoms): from 17 s to 18 s (both of those: 120 k-points, spin-polarised, light settings) on 16 vCPUs (AMD EPYC), summing to 53 s.", "r²SCAN relaxation (16 atoms, 180 k-points, 5 steps): 20 s on 16 vCPUs (AMD EPYC).", "r²SCAN single point with band energies (16 atoms, 160 k-points, bands at 169 k-points): 31 s on 16 vCPUs (AMD EPYC).", "Together these used 33 vCPU-minutes."]}}